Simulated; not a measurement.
{"formula": "NbC", "space_group": "Fm-3m", "property": "the optical frequencies, with the atoms that move in each", "method": {"name": "lattice dynamics at Γ, starting from the crystal as relaxed in vdW-DF2", "program": "VASP 6.6.1", "run_in": "vdW-DF2", "as_run": ["VASP calculated the vibrations at Γ from displacements in vdW-DF2, for the relaxed crystal."], "in_general": "The harmonic frequencies at the zone centre of the primitive cell are calculated in the ground state's own method and magnetic order, for a metal or an insulator. They leave out the longitudinal shift, anharmonicity and the rest of the zone, so they can't show that a crystal is stable. Against 15 or more crystals' measurements, r²SCAN's and HSE06's highest frequency was typically 2 or 3% off, more if soft. Our DFT code gives the force constants, or VASP the forces on displaced atoms, from which our own scripts take them. The scripts impose the crystal's symmetry and the acoustic sum rule, and find the modes."}, "notes": ["VASP calculated the vibrations at Γ from displacements in vdW-DF2, for the relaxed crystal."], "values": {"lowest_optical_vibration_at_Γ_in_cm⁻¹": 458, "highest_vibration_at_Γ_without_the_longitudinal_shift_in_cm⁻¹": 458}, "structure": {"cell": {"a": 4.569}, "sites": [["Nb", "4a", 0, 0, 0], ["C", "4b", 0.5, 0.5, 0.5]], "relaxed_in": "vdW-DF2", "starting_structure": "a measured one from the Crystallography Open Database"}, "notes_on_the_results": {"notes": ["Optical vibrations at Γ in cm⁻¹: 458 (×3). Its kinetic energy is 89% C and 11% Nb.", "Each element's frequency in cm⁻¹, if one of its atoms moved in every primitive cell, all in step, with the other atoms held, as a root mean square over sites and directions: Nb 155 and C 431. That leaves out the forces between an atom and its own copies, the nearest 3.2 Å away, so an atom that moved alone could be far faster. The root mean square of all the frequencies at Γ, with the three acoustic ones as zero, is 324 cm⁻¹."]}, "run_times": {"this_calculation": ["VASP, vdW-DF2 forces in one displaced cell for Γ phonons, 2 runs (2 atoms, 20×20×20 k-mesh): 50 to 64 s each on 16 vCPUs (AMD EPYC)."]}}